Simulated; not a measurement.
{"formula": "NH4F·NH3", "space_group": "Pca2_1", "property": "phonon spectrum", "method": {"name": "harmonic phonons by finite displacements in r²SCAN+rVV10", "program": "The DFT code for the forces and phonopy 4.13 for the dynamical matrices, with our own scripts for the force constants, their interpolation and the sums", "known_error": "In our tests of r²SCAN on insulators without moments, the highest optical frequency at Γ, without any longitudinal shift, was typically 1.3% from the measured one (91 crystals) and the entropy at 298 K 1.2% (62), with nine in ten within about 6 and 4%, but one soft polar mode was 30% too low. Those tests had phonopy's usual interpolation, and not this one, which hasn't been tested against measurement. It's least sure for the softest sound waves, which it can make too stiff or too soft, and so for the displacements, above all in layers, chains or molecules."}, "notes": ["The force constants are from frozen waves at 8 distinct wavevectors, on a superlattice that is at least 11 Å across.", "The LO–TO splitting is from Born charges and ε∞ found by perturbation theory with r²SCAN.", "The optical frequencies at Γ are without the shift of the longitudinal modes.", "The sums over the modes are given whether or not the crystal survives to each temperature, and leave out anharmonicity and thermal expansion.", "The low modes, which move whole molecules or free atoms against one another, weren't tested against measurement.", "An instability between the calculated wavevectors could be missed, as could a weak one to a uniform strain.", "The Debye temperature is that of a Debye spectrum with the same mean frequency, and can lie far from the usual one, which rests on the sound waves.", "Wavevectors q are in the reciprocal axes of the conventional cell.", "The remaining notes are on the crystal's structure and ground state.", "In a crystal of molecules, the gap in r²SCAN+rVV10 was typically 35 to 45% narrower than by G₀W₀ in our tests."], "caution": "Some of these results are doubtful; see the notes after them.", "structure": {"cell": {"a": 8.044, "b": 5.58, "c": 7.344}, "sites": [["N", "4a", 0.1654, 0.0554, 0], ["N", "4a", 0.1627, 0.4677, 0.381], ["H", "4a", 0.0612, 0.1011, 0.076], ["H", "4a", 0.0596, 0.4112, 0.3126], ["H", "4a", 0.1259, 0.5723, 0.4874], ["H", "4a", 0.1318, 0.9568, 0.8858], ["H", "4a", 0.2269, 0.2143, 0.9565], ["H", "4a", 0.2317, 0.5733, 0.2966], ["H", "4a", 0.2477, 0.9552, 0.078], ["F", "4a", 0.1051, 0.8029, 0.6915]], "relaxed_in": "r²SCAN+rVV10", "starting_structure": "a calculated one from the Materials Project"}, "values": {"has_imaginary_modes": false, "highest_frequency_cm-1": 3514, "optical_frequencies_at_gamma_cm-1": [65, 80, 84, 89, 106, 111, 120, 121, 122, 135, 140, 156, 163, 163, 171, 175, 192, 204, 217, 249, 253, 256, 262, 264, 266, 276, 276, 278, 287, 295, 296, 301, 306, 341, 364, 365, 366, 461, 469, 505, 510, 518, 522, 531, 554, 557, 578, 582, 585, 654, 656, 665, 668, 674, 684, 687, 695, 1142, 1142, 1147, 1165, 1466, 1470, 1472, 1488, 1525, 1527, 1536, 1538, 1541, 1553, 1568, 1571, 1650, 1673, 1677, 1678, 1684, 1689, 1689, 1701, 1763, 1764, 1767, 1776, 1779, 1785, 1789, 1793, 2632, 2634, 2636, 2647, 3046, 3046, 3047, 3049, 3050, 3061, 3070, 3071, 3115, 3167, 3167, 3169, 3366, 3369, 3369, 3386, 3470, 3470, 3476, 3476, 3479, 3503, 3504, 3508], "highest_longitudinal_frequency_at_gamma_cm-1": 3514, "frequencies_at_zone_boundary_cm-1": {"q = (0, 1/2, 0)": [48, 56, 63, 74, 76, 84, 94, 96, 101, 113, 115, 116, 135, 138, 152, 154, 165, 169, 181, 187, 217, 220, 249, 251, 252, 259, 261, 262, 266, 277, 278, 280, 301, 302, 316, 339, 355, 362, 363, 369, 475, 482, 497, 510, 517, 519, 525, 543, 550, 582, 584, 589, 648, 654, 682, 683, 683, 685, 685, 687, 1142, 1147, 1148, 1179, 1469, 1470, 1471, 1488, 1526, 1527, 1538, 1541, 1541, 1556, 1569, 1572, 1653, 1670, 1675, 1677, 1681, 1681, 1683, 1689, 1763, 1765, 1771, 1781, 1783, 1788, 1792, 1795, 2640, 2642, 2678, 2690, 3046, 3047, 3047, 3049, 3050, 3061, 3066, 3067, 3122, 3166, 3166, 3204, 3366, 3368, 3368, 3391, 3470, 3470, 3476, 3476, 3479, 3503, 3504, 3511], "q = (1/2, 0, 0)": [50, 50, 53, 53, 91, 91, 99, 99, 114, 114, 124, 124, 137, 137, 149, 149, 165, 165, 177, 177, 221, 221, 250, 250, 255, 255, 269, 269, 276, 276, 285, 285, 295, 295, 336, 336, 351, 351, 368, 368, 464, 464, 505, 505, 532, 532, 541, 541, 567, 567, 584, 584, 663, 663, 670, 670, 679, 679, 682, 682, 1143, 1143, 1157, 1157, 1469, 1469, 1480, 1480, 1529, 1529, 1533, 1533, 1552, 1552, 1569, 1569, 1662, 1662, 1678, 1678, 1686, 1686, 1695, 1695, 1764, 1764, 1777, 1777, 1780, 1780, 1787, 1787, 2633, 2633, 2654, 2654, 3047, 3047, 3050, 3050, 3065, 3065, 3086, 3086, 3148, 3148, 3170, 3170, 3366, 3366, 3379, 3379, 3470, 3470, 3477, 3477, 3496, 3496, 3507, 3507], "q = (0, 0, 1/2)": [53, 53, 60, 60, 74, 74, 87, 87, 114, 114, 115, 115, 142, 142, 154, 154, 165, 165, 187, 187, 222, 222, 241, 241, 261, 261, 264, 264, 277, 277, 287, 287, 299, 299, 329, 329, 353, 353, 366, 366, 488, 488, 511, 511, 528, 528, 529, 529, 562, 562, 584, 584, 661, 661, 662, 662, 679, 679, 694, 694, 1142, 1142, 1156, 1156, 1468, 1468, 1481, 1481, 1533, 1533, 1534, 1534, 1556, 1556, 1561, 1561, 1659, 1659, 1681, 1681, 1689, 1689, 1692, 1692, 1758, 1758, 1778, 1778, 1786, 1786, 1787, 1787, 2638, 2638, 2640, 2640, 3047, 3047, 3048, 3048, 3065, 3065, 3085, 3085, 3154, 3154, 3168, 3168, 3368, 3368, 3377, 3377, 3473, 3473, 3476, 3476, 3496, 3496, 3506, 3506], "q = (1/2, 1/2, 0)": [56, 56, 75, 75, 79, 79, 86, 86, 101, 101, 107, 107, 134, 134, 166, 166, 176, 176, 188, 188, 210, 210, 243, 243, 256, 256, 267, 267, 276, 276, 289, 289, 300, 300, 324, 324, 349, 349, 367, 367, 478, 478, 498, 498, 519, 519, 538, 538, 564, 564, 587, 587, 647, 647, 668, 668, 688, 688, 700, 700, 1144, 1144, 1165, 1165, 1469, 1469, 1482, 1482, 1527, 1527, 1534, 1534, 1553, 1553, 1570, 1570, 1661, 1661, 1675, 1675, 1682, 1682, 1688, 1688, 1766, 1766, 1777, 1777, 1782, 1782, 1792, 1792, 2636, 2636, 2681, 2681, 3047, 3047, 3050, 3050, 3063, 3063, 3066, 3066, 3142, 3142, 3180, 3180, 3366, 3366, 3380, 3380, 3470, 3470, 3477, 3477, 3491, 3491, 3508, 3508], "q = (1/2, 0, 1/2)": [61, 61, 61, 61, 77, 77, 77, 77, 128, 128, 128, 128, 147, 147, 147, 147, 172, 172, 172, 172, 230, 230, 230, 230, 261, 261, 261, 261, 275, 275, 275, 275, 320, 320, 320, 320, 360, 360, 360, 360, 498, 498, 498, 498, 527, 527, 527, 527, 574, 574, 574, 574, 668, 668, 668, 668, 680, 680, 680, 680, 1150, 1150, 1150, 1150, 1475, 1475, 1475, 1475, 1534, 1534, 1534, 1534, 1558, 1558, 1558, 1558, 1669, 1669, 1669, 1669, 1691, 1691, 1691, 1691, 1768, 1768, 1768, 1768, 1785, 1785, 1785, 1785, 2640, 2640, 2640, 2640, 3048, 3048, 3048, 3048, 3075, 3075, 3075, 3075, 3160, 3160, 3160, 3160, 3372, 3372, 3372, 3372, 3474, 3474, 3474, 3474, 3502, 3502, 3502, 3502], "q = (1/2, 1/2, 1/2)": [63, 63, 63, 63, 74, 74, 74, 74, 111, 111, 111, 111, 149, 149, 149, 149, 184, 184, 184, 184, 227, 227, 227, 227, 260, 260, 260, 260, 281, 281, 281, 281, 310, 310, 310, 310, 359, 359, 359, 359, 498, 498, 498, 498, 520, 520, 520, 520, 574, 574, 574, 574, 660, 660, 660, 660, 692, 692, 692, 692, 1154, 1154, 1154, 1154, 1475, 1475, 1475, 1475, 1535, 1535, 1535, 1535, 1558, 1558, 1558, 1558, 1665, 1665, 1665, 1665, 1687, 1687, 1687, 1687, 1772, 1772, 1772, 1772, 1787, 1787, 1787, 1787, 2655, 2655, 2655, 2655, 3048, 3048, 3048, 3048, 3068, 3068, 3068, 3068, 3160, 3160, 3160, 3160, 3372, 3372, 3372, 3372, 3474, 3474, 3474, 3474, 3500, 3500, 3500, 3500], "q = (0, 1/2, 1/2)": [67, 67, 76, 76, 81, 81, 83, 83, 104, 104, 119, 119, 135, 135, 145, 145, 167, 167, 191, 191, 218, 218, 242, 242, 259, 259, 264, 264, 272, 272, 280, 280, 308, 308, 323, 323, 352, 352, 365, 365, 491, 491, 495, 495, 524, 524, 528, 528, 564, 564, 586, 586, 664, 664, 669, 669, 684, 684, 688, 688, 1145, 1145, 1162, 1162, 1469, 1469, 1479, 1479, 1534, 1534, 1536, 1536, 1555, 1555, 1561, 1561, 1656, 1656, 1676, 1676, 1682, 1682, 1689, 1689, 1764, 1764, 1781, 1781, 1786, 1786, 1789, 1789, 2656, 2656, 2658, 2658, 3047, 3047, 3048, 3048, 3064, 3064, 3070, 3070, 3142, 3142, 3179, 3179, 3367, 3367, 3378, 3378, 3473, 3473, 3476, 3476, 3492, 3492, 3507, 3507]}, "dispersion_cm-1": {"(ζ, 0, 0)": {"ζ = 0": [0, 0, 0, 65, 80, 84, 89, 107, 111, 121, 121, 122, 135, 140, 156, 163, 164, "…", 3479, 3490, 3503, 3504, 3508], "ζ = 1/4*": [27, 28, 54, 66, 73, 87, 89, 106, 112, 117, 122, 132, 137, 141, 147, "…", 3478, 3492, 3501, 3505, 3508], "ζ = 1/2": [50, 50, 53, 53, 91, 91, 99, 99, 114, 114, 124, 124, 137, 137, 149, 149, 165, 165, 177, 177, 221, 221, 250, 250, 255, 255, 269, 269, 276, 276, "…", 3379, 3379, 3470, 3470, 3477, 3477, 3496, 3496, 3507, 3507]}, "(0, ζ, 0)": {"ζ = 0": [0, 0, 0, 65, 81, 84, 89, 106, 111, 120, 122, 123, 135, 140, 158, 163, 163, "…", 3476, 3479, 3503, 3504, 3514], "ζ = 1/4*": [38, 40, 69, 70, 79, 85, 89, 91, 96, 106, 124, 127, 134, 139, 147, "…", 3476, 3479, 3503, 3504, 3513], "ζ = 1/2": [48, 56, 63, 74, 76, 84, 94, 96, 101, 113, 115, 116, 135, 138, 152, "…", 3476, 3479, 3503, 3504, 3511]}, "(0, 0, ζ)": {"ζ = 0": [0, 0, 0, 65, 80, 84, 89, 106, 111, 120, 121, 122, 135, 140, 156, 163, 163, "…", 3476, 3488, 3503, 3504, 3508], "ζ = 1/4*": [29, 31, 57, 70, 77, 78, 86, 93, 99, 114, 119, 126, 142, 150, 154, "…", 3476, 3491, 3501, 3505, 3508], "ζ = 1/2": [53, 53, 60, 60, 74, 74, 87, 87, 114, 114, 115, 115, 142, 142, 154, 154, 165, 165, 187, 187, 222, 222, 241, 241, 261, 261, 264, 264, 277, 277, "…", 3377, 3377, 3473, 3473, 3476, 3476, 3496, 3496, 3506, 3506]}}, "density_of_states": {"bin_width_cm-1": 200, "percent_of_modes": [17, 17, 10, 7, 0, 3, 0, 10, 13, 0, 0, 0, 0, 3, 0, 10, 3, 7]}, "mean_frequency_cm-1": 1329, "mean_frequency_by_element_cm-1": {"N": 544, "H": 1715, "F": 197}, "debye_temperature_of_the_mean_frequency_K": 2550, "widest_gap_cm-1": 837, "branch_groups": [{"branches": 40, "range_cm-1": [0, 369], "kinetic_energy_percent": {"N": 48, "F": 30, "H": 22}}, {"branches": 12, "range_cm-1": [461, 589], "kinetic_energy_percent": {"H": 97}}, {"branches": 8, "range_cm-1": [647, 700], "kinetic_energy_percent": {"H": 96}}, {"branches": 4, "range_cm-1": [1141, 1179], "kinetic_energy_percent": {"H": 86, "N": 14}}, {"branches": 4, "range_cm-1": [1466, 1490], "kinetic_energy_percent": {"H": 90, "N": 10}}, {"branches": 8, "range_cm-1": [1525, 1573], "kinetic_energy_percent": {"H": 90, "N": 10}}, {"branches": 8, "range_cm-1": [1650, 1701], "kinetic_energy_percent": {"H": 95}}, {"branches": 8, "range_cm-1": [1758, 1795], "kinetic_energy_percent": {"H": 100}}, {"branches": 4, "range_cm-1": [2632, 2717], "kinetic_energy_percent": {"H": 91}}, {"branches": 12, "range_cm-1": [3046, 3210], "kinetic_energy_percent": {"H": 93}}, {"branches": 4, "range_cm-1": [3365, 3391], "kinetic_energy_percent": {"H": 98}}, {"branches": 8, "range_cm-1": [3470, 3514], "kinetic_energy_percent": {"H": 92}}], "zero_point_energy_meV_per_atom": 247.2, "vibrational_free_energy_meV_per_atom": {"50 K": 247, "100 K": 246, "200 K": 240, "298 K": 231, "600 K": 182, "1000 K": 83}, "vibrational_entropy_J_per_K_mol_atoms": {"50 K": 1.1, "100 K": 3.3, "200 K": 7.6, "298 K": 11.2, "600 K": 19.6, "1000 K": 27.7}, "isochoric_heat_capacity_J_per_K_mol_atoms": {"50 K": 2.0, "100 K": 4.6, "200 K": 8.0, "298 K": 10.0, "600 K": 14.1, "1000 K": 17.9}, "isochoric_specific_heat_at_298_K_J_per_g_K": 1.86, "mean_on_site_force_constant_N_per_m": {"N": 856, "H": 248, "F": 58}, "rms_displacement_along_one_axis_at_298_K_Å": {"N": 0.189, "H": 0.225, "F": 0.179}, "rms_displacement_along_one_axis_at_0_K_Å": {"N": 0.086, "H": 0.146, "F": 0.08}, "rms_displacement_by_axis_at_298_K_Å": {"N": {"a": 0.189, "b": 0.187, "c": 0.19}, "H": {"a": 0.225, "b": 0.226, "c": 0.224}, "F": {"a": 0.176, "b": 0.189, "c": 0.171}}}, "ground_state": {"method": "r²SCAN+rVV10", "program": "dft", "energy_above_hull_meV_per_atom": 0, "magnetic_order": "none"}, "notes_on_the_results": {"notes": ["For the interpolation, each force constant, apart from the dipoles' part, which is summed by Ewald's method, is shared among its pair's periodic images, with weights that fall as the seventh power of their distance, and the shares are then adjusted to meet Born and Huang's conditions of rotational invariance and zero stress. That leaves the modes at the superlattice's own wavevectors as they were calculated.", "The zone's boundary is listed only where a wave doubles the cell. The softest mode there has 47% of its kinetic energy on N, 41% on F and 12% on H.", "The displacements are rough, since they rest on long waves that slide layers, chains or molecules past one another.", "The dispersion's lines are in the reciprocal axes of the conventional cell, and run from Γ up to the wave that doubles the primitive cell. A point with * is interpolated, which is least sure for the lowest branches, and can make a real mode imaginary, or an imaginary one real. At ζ = 0 the longitudinal modes have their shift for that direction. Only the lowest and the highest modes are listed, and … stands for the rest."]}, "run_times": {"this_property": ["r²SCAN+rVV10 single point (40 atoms, 32 k-points): 25 s on 4 vCPUs (Intel Xeon).", "r²SCAN+rVV10 single point, 270 runs: from 4 s (40 atoms, 32 k-points) to 27 s (80 atoms, 16 k-points) on 16 vCPUs, summing to 64 min.", "r²SCAN DFPT permittivity and Born charges with their ground state (40 atoms, 36 k-points, further k-points of its own for the field's response): 18 s on 16 vCPUs (Intel Xeon).", "phonopy, phonon spectrum and thermal properties from given force constants (40 atoms): 10 s on 4 vCPUs (AMD EPYC).", "phonopy, phonon spectrum and thermal properties from given force constants (40 atoms): 1.8 min on 1 vCPU (Intel Xeon).", "phonopy, phonon density of states from given force constants (40 atoms): 23 s on 1 vCPU (Intel Xeon).", "phonopy, phonon dispersion from given force constants (40 atoms): 3 s on 1 vCPU (Intel Xeon).", "Together these used 17 vCPU-hours."]}}